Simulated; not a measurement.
{"material": "CuZn(110) on Ni₂B(101) (CuAl₂ structure)", "family": "metal films on borides", "design": {"metal": "CuZn(110)", "substrate": "Ni2B(101)"}, "interface": "CuZn(110) on Ni₂B(101) (CuAl₂ structure)", "metal_structure": "caesium chloride", "model": "A clean film on a clean face, at 0 K. It is strained to a common cell with at least six of its atoms to a layer, and never to a smaller one or a multiple of that, even where the two lattices match, so it usually meets the face at many different sites. The work of adhesion is the work to part them, or twice the metal's surface energy if that is less. The contact angle follows from it by the Young–Dupré equation.", "method": "r²SCAN+rVV10 with PAW at 450 eV, in the DFT code. The learned potential PET-MAD searched for the face's reconstruction and the film's placing, and DFT relaxed the lowest that it found, with the ceramic's lower half held and the film's outer layers rigid. There is no dipole correction. Each material's crystal and surface energy, and an insulator's band edges, were calculated once beforehand, and aren't among this design's timed runs.", "check_against_measurements": {"summary": "The work of adhesion was compared with published wetting, mostly read at second hand (Samsonov 1973, Passerone 2006 and 2007, and others). Nearly all is of liquid drops, whose works were divided by 0.78, the median ratio of the liquids' measured tensions to the calculated surface energies. On 18 pairs, changes were 1.21 J/m² off, against 1.36 for predicting none. All 18 were calculated to wet fully, though 13 were measured at over 90°, perhaps on oxidised faces. Each value is then twice the metal's surface energy, whatever the substrate. With one disputed pair, Cu on TiB₂, the method is no better than predicting no change. The height is unchecked. Those pairs are all on TiB₂, ZrB₂ and HfB₂, so the other borides are unchecked, as are films of Sb, Bi and compounds.", "properties": {"work of adhesion": {"bar": "missed, with an error in a change of 1.21 J/m² where at most 0.45 was allowed, and 55% of signs right where 80% were needed", "least_change_taken_as_resolved": "1.3 J/m²"}}}, "warnings": ["The film is perfectly ordered, and none of its elements is let gather at a face. Its contact angle is only formal."], "work_of_adhesion_J_per_m2": 3.23, "work_to_part_J_per_m2": 3.67, "work_to_part_before_sides_relax_J_per_m2": 4.01, "work_to_part_by_PET_MAD_J_per_m2": 3.08, "given_back_as_sides_relax_J_per_m2": {"film": 0.28, "ceramic": 0.07}, "contact_angle_degrees": 0, "metal_surface_energy_J_per_m2": 1.61, "ceramic_surface_energy_mean_of_both_faces_J_per_m2": 2.85, "first_layer_above_highest_ceramic_atom_angstrom": 1.72, "first_layer_to_nearest_ceramic_atom": {"Cu–Ni": {"least_angstrom": 2.28, "mean_angstrom": 2.4, "film_atoms": 4, "film_atoms_near_the_least": 4, "near_means_within_angstrom": 0.35}, "Cu–B": {"least_angstrom": 2.17, "mean_angstrom": 2.49, "film_atoms": 4, "film_atoms_near_the_least": 3, "near_means_within_angstrom": 0.35}, "Zn–Ni": {"least_angstrom": 2.37, "mean_angstrom": 2.4, "film_atoms": 4, "film_atoms_near_the_least": 4, "near_means_within_angstrom": 0.35}, "Zn–B": {"least_angstrom": 2.38, "mean_angstrom": 2.66, "film_atoms": 4, "film_atoms_near_the_least": 3, "near_means_within_angstrom": 0.35}}, "in_the_top_angstrom_of_a_cell_of_the_bare_face": "2 Ni and 1 B", "area_angstrom2": 47.7, "film_principal_strains": [0.0492, -0.0481], "angle_as_laid_between_film_shortest_in_plane_bond_and_face_shortest_repeat_degrees": 23.0, "k_mesh": [5, 3, 1], "crystals": ["Ni₂B is indexed in I4/mcm, with a = 4.919 Å, c = 4.199 Å, as DFT relaxed it. It started from the Crystallography Open Database's entry 1511265, which PET-MAD relaxed first.", "CuZn is indexed in Pm-3m, with a = 2.906 Å, as DFT relaxed it. It started from the Crystallography Open Database's entry 9008814, which PET-MAD relaxed first."], "structure_relaxed_by_PET_MAD": {"cell_angstrom": [[2.978, 3.915, 0.0], [-9.211, 3.915, 0.0], [0.0, 0.0, 27.394]], "elements": ["Ni", "Ni", "Ni", "B", "B", "B", "Ni", "Ni", "Ni", "Ni", "Ni", "Ni", "B", "B", "B", "Ni", "Ni", "Ni", "Ni", "Ni", "Ni", "B", "B", "B", "Ni", "Ni", "Ni", "Ni", "Ni", "Ni", "B", "B", "B", "Ni", "Ni", "Ni", "Ni", "Ni", "Ni", "B", "B", "B", "Ni", "Ni", "Ni", "Ni", "Ni", "Ni", "B", "B", "B", "Ni", "Ni", "Ni", "Zn", "Zn", "Zn", "Zn", "Cu", "Cu", "Cu", "Cu", "Zn", "Zn", "Zn", "Zn", "Cu", "Cu", "Cu", "Cu", "Zn", "Zn", "Zn", "Zn", "Cu", "Cu", "Cu", "Cu", "Zn", "Zn", "Zn", "Zn", "Cu", "Cu", "Cu", "Cu"], "positions_angstrom": [[-5.827, 3.397, 5.5], [2.299, 3.397, 5.5], [-1.764, 3.397, 5.5], [-4.889, 6.822, 5.764], [0.259, 2.906, 5.764], [-3.804, 2.906, 5.764], [-3.89, 4.948, 5.913], [-7.953, 4.948, 5.913], [0.173, 4.948, 5.913], [-1.871, 5.538, 6.981], [-5.934, 5.538, 6.981], [-0.786, 1.622, 6.981], [-5.967, 7.643, 7.244], [-0.819, 3.727, 7.244], [-4.882, 3.727, 7.244], [-6.917, 3.201, 7.56], [1.209, 3.201, 7.56], [-2.854, 3.201, 7.56], [-3.942, 5.039, 8.609], [-8.004, 5.039, 8.609], [0.121, 5.039, 8.609], [-1.905, 4.539, 8.866], [-5.968, 4.539, 8.866], [-0.82, 0.624, 8.866], [-4.941, 2.716, 9.126], [-6.026, 6.631, 9.126], [-0.878, 2.716, 9.126], [-6.991, 3.281, 10.231], [1.13, 3.271, 10.212], [-2.935, 3.293, 10.229], [-2.991, 5.375, 10.483], [-7.055, 5.366, 10.475], [-1.904, 1.451, 10.456], [-5.011, 4.878, 10.746], [0.127, 0.948, 10.736], [-0.956, 4.886, 10.739], [-5.031, 2.794, 11.807], [-6.122, 6.7, 11.8], [-0.973, 2.795, 11.772], [-4.098, 6.206, 12.163], [1.013, 2.272, 12.101], [-3.022, 2.297, 12.132], [-3.039, 4.39, 12.394], [-7.108, 4.395, 12.366], [1.03, 4.405, 12.326], [-5.1, 4.996, 13.534], [0.078, 0.998, 13.585], [-0.999, 4.941, 13.497], [-5.181, 7.014, 13.602], [-0.034, 3.099, 13.581], [-4.038, 3.097, 13.648], [-3.071, 6.551, 13.933], [-7.285, 6.588, 13.873], [-1.984, 2.548, 13.897], [-4.727, 4.351, 15.821], [-2.037, 4.185, 15.626], [-7.216, 4.611, 15.241], [-7.883, 8.397, 15.452], [-3.27, 6.299, 16.219], [-3.592, 2.211, 15.713], [-5.755, 6.661, 15.707], [-9.247, 6.348, 15.676], [-4.871, 6.282, 17.955], [-1.658, 6.321, 17.938], [-7.622, 6.555, 17.627], [-10.967, 6.143, 17.675], [-3.164, 4.342, 17.848], [-9.53, 8.131, 17.644], [-6.392, 4.363, 17.777], [-6.069, 8.476, 17.601], [-4.745, 4.357, 19.839], [-1.698, 4.357, 19.839], [-7.792, 4.357, 19.839], [-7.862, 8.273, 19.839], [-3.256, 6.315, 19.839], [-3.187, 2.4, 19.839], [-6.303, 6.315, 19.839], [-9.35, 6.315, 19.839], [-4.78, 6.315, 21.894], [-1.733, 6.315, 21.894], [-7.827, 6.315, 21.894], [-10.874, 6.315, 21.894], [-3.222, 4.357, 21.894], [-9.385, 8.273, 21.894], [-6.269, 4.357, 21.894], [-6.338, 8.273, 21.894]]}, "structure_relaxed_by_DFT": {"cell_angstrom": [[2.978, 3.915, 0.0], [-9.211, 3.915, 0.0], [0.0, 0.0, 27.394]], "elements": ["Ni", "Ni", "Ni", "B", "B", "B", "Ni", "Ni", "Ni", "Ni", "Ni", "Ni", "B", "B", "B", "Ni", "Ni", "Ni", "Ni", "Ni", "Ni", "B", "B", "B", "Ni", "Ni", "Ni", "Ni", "Ni", "Ni", "B", "B", "B", "Ni", "Ni", "Ni", "Ni", "Ni", "Ni", "B", "B", "B", "Ni", "Ni", "Ni", "Ni", "Ni", "Ni", "B", "B", "B", "Ni", "Ni", "Ni", "Zn", "Zn", "Zn", "Zn", "Cu", "Cu", "Cu", "Cu", "Zn", "Zn", "Zn", "Zn", "Cu", "Cu", "Cu", "Cu", "Zn", "Zn", "Zn", "Zn", "Cu", "Cu", "Cu", "Cu", "Zn", "Zn", "Zn", "Zn", "Cu", "Cu", "Cu", "Cu"], "positions_angstrom": [[-5.827, 3.397, 5.5], [2.299, 3.397, 5.5], [-1.764, 3.397, 5.5], [-4.889, 6.822, 5.764], [0.259, 2.906, 5.764], [-3.804, 2.906, 5.764], [-3.89, 4.948, 5.913], [-7.953, 4.948, 5.913], [0.173, 4.948, 5.913], [-1.871, 5.538, 6.981], [-5.934, 5.538, 6.981], [-0.786, 1.622, 6.981], [-5.967, 7.643, 7.244], [-0.819, 3.727, 7.244], [-4.882, 3.727, 7.244], [-6.917, 3.201, 7.56], [1.209, 3.201, 7.56], [-2.854, 3.201, 7.56], [-3.942, 5.039, 8.609], [-8.004, 5.039, 8.609], [0.121, 5.039, 8.609], [-1.905, 4.539, 8.866], [-5.968, 4.539, 8.866], [-0.82, 0.624, 8.866], [-4.941, 2.716, 9.126], [-6.026, 6.631, 9.126], [-0.878, 2.716, 9.126], [-6.996, 3.285, 10.216], [1.13, 3.278, 10.196], [-2.939, 3.295, 10.213], [-2.991, 5.378, 10.472], [-7.051, 5.366, 10.462], [-1.912, 1.459, 10.456], [-5.007, 4.877, 10.743], [0.129, 0.952, 10.727], [-0.956, 4.882, 10.73], [-5.016, 2.799, 11.781], [-6.109, 6.711, 11.77], [-0.96, 2.8, 11.748], [-4.068, 6.212, 12.104], [1.044, 2.272, 12.052], [-2.994, 2.291, 12.077], [-3.024, 4.39, 12.368], [-7.08, 4.394, 12.345], [1.041, 4.395, 12.306], [-5.069, 5.009, 13.5], [0.084, 0.994, 13.518], [-0.982, 4.932, 13.463], [-5.165, 7.016, 13.553], [-0.014, 3.088, 13.537], [-4.008, 3.086, 13.599], [-3.044, 6.561, 13.899], [-7.271, 6.56, 13.836], [-1.976, 2.548, 13.857], [-4.74, 4.284, 15.749], [-2.012, 4.174, 15.58], [-7.248, 4.581, 15.194], [-7.871, 8.378, 15.372], [-3.285, 6.25, 16.148], [-3.557, 2.183, 15.659], [-5.732, 6.592, 15.621], [-9.244, 6.34, 15.606], [-4.883, 6.249, 17.875], [-1.664, 6.287, 17.855], [-7.622, 6.492, 17.532], [-10.936, 6.164, 17.584], [-3.184, 4.317, 17.767], [-9.468, 8.137, 17.573], [-6.396, 4.322, 17.695], [-6.087, 8.428, 17.464], [-4.75, 4.353, 19.737], [-1.703, 4.353, 19.737], [-7.797, 4.353, 19.737], [-7.867, 8.269, 19.737], [-3.261, 6.311, 19.737], [-3.192, 2.396, 19.737], [-6.308, 6.311, 19.737], [-9.355, 6.311, 19.737], [-4.785, 6.311, 21.792], [-1.738, 6.311, 21.792], [-7.832, 6.311, 21.792], [-10.879, 6.311, 21.792], [-3.226, 4.353, 21.792], [-9.39, 8.269, 21.792], [-6.274, 4.353, 21.792], [-6.343, 8.269, 21.792]]}, "work_of_adhesion_is_capped": "The calculated work to part is larger than the metal's own work of cohesion, so the work of adhesion is the latter. The work to part is the interface's, and a margin of under about 0.1 J/m² doesn't settle which would break first.", "run_times": ["search of a film's placings with PET-MAD (86 atoms): 97 s on 16 vCPUs (AMD EPYC).", "r²SCAN+rVV10 relaxation of a slab, 5 runs (32 to 86 atoms): 23 to 141 s each on 16 vCPUs (AMD EPYC, Intel Xeon)."]}